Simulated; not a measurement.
{"formula": "RhPS4", "space_group": "P-1", "property": "band gap", "method": {"name": "HSE06, without phonons or spin–orbit coupling, but for the values that name the coupling", "program": "dft"}, "notes": ["HSE06's band edges were sought on its k-mesh, at points where the ground state's bands lie at or near their edges, and where its own levels pointed to a narrower gap. So a place that symmetry doesn't fix is usually taken from those bands, and is only rough.", "Coordinates of k are in the reciprocal axes of the conventional cell."], "structure": {"cell": {"a": 5.853, "b": 6.547, "c": 6.853, "alpha": 94.74, "beta": 100.21, "gamma": 89.03}, "sites": [["Rh", "2i", 0.2281, 0.3879, 0.3859], ["P", "2i", 0.2944, 0.7308, 0.7339], ["S", "2i", 0.0581, 0.7283, 0.912], ["S", "2i", 0.0698, 0.7214, 0.457], ["S", "2i", 0.4329, 0.0853, 0.2534], ["S", "2i", 0.4613, 0.4455, 0.711]], "relaxed_in": "r²SCAN+rVV10", "starting_structure": "a calculated one from the Open Quantum Materials Database"}, "values": {"band_gap_eV": 2.11, "gap_type": "indirect", "valence_top_at": "near k = (0.44, 0.14, −0.35)", "conduction_bottom_at": "near k = (0.38, 0.39, −0.32)", "least_direct_gap_eV": 2.21, "least_direct_gap_at": "near k = (0.45, 0.37, −0.39)", "band_gap_with_spin_orbit_eV": 2.11}, "ground_state": {"method": "r²SCAN+rVV10", "program": "dft", "energy_above_hull_meV_per_atom": 81, "band_gap_eV": 1.34, "magnetic_order": "none"}, "notes_on_the_results": {"notes": ["At their nearest, the two edges' k-points lie 0.25 Å⁻¹ apart.", "Spin–orbit coupling doesn't change the gap in r²SCAN on this structure, and so is taken not to change HSE06's.", "The remaining notes are on the crystal's structure and ground state.", "The crystal lies 81 meV per atom above another structure of this formula, one from our own calculations in space group C2/m."], "on_the_method": {"known_error": "In our tests on 13 compounds of Ru, Rh or Os without moments, to which it gave under 2.3 eV, HSE06's gap was always wider than the measured one, by 0.35 eV on average."}}, "run_times": {"this_property": ["HSE06 single point with band energies (12 atoms, 60 k-points, bands at 11 k-points): 28 s on 16 vCPUs (AMD EPYC).", "r²SCAN single point (12 atoms, 36 k-points): 8 s on 4 vCPUs (AMD EPYC).", "r²SCAN single point (12 atoms, 160 k-points): 8 s on 16 vCPUs (AMD EPYC).", "r²SCAN single point with band energies, 3 runs (12 atoms, 36 k-points): from 7 s (bands at 60 k-points) to 10 s (bands at 155 k-points) on 16 vCPUs (AMD EPYC), summing to 25 s.", "r²SCAN+SOC single point with band energies (12 atoms, 36 k-points, with a search for the band edges over many further k-points): 11 s on 16 vCPUs (AMD EPYC).", "Together these used 20 vCPU-minutes.", "Of these, the runs added for a study of the band edges with spin–orbit coupling (methods run: r²SCAN, r²SCAN+SOC) used 12 vCPU-minutes.", "A calculation may also rest on runs that weren't added for it."]}}